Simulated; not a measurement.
{"material": "A free film of monoclinic (P2₁/c) HfO2 with (111) faces, 2 layers of cations thick, at its crystal's own lattice, bare", "series": ["A free film of monoclinic (P2₁/c) HfO2 with (111) faces, at its crystal's own lattice, bare. What changes is the thickness.", "A free film of HfO2 with faces that come from the fluorite cube's {111}, 2 layers of cations thick, at its crystal's own lattice, bare. What changes is the phase and its face.", "A free film of a compound in the phase monoclinic (P2₁/c) with (111) faces, 2 layers of cations thick, at its crystal's own lattice, bare. What changes is the compound.", "A free film of monoclinic (P2₁/c) HfO2 with (111) faces, 2 layers of cations thick, bare. What changes is the strain.", "A free film of monoclinic (P2₁/c) HfO2 with (111) faces, 2 layers of cations thick, at its crystal's own lattice, with both faces ended alike. What changes is the ending."], "method": "Plane-wave PAW DFT in VASP 6.6.1, with static nuclei and a 600 eV cutoff, on a neutral periodic film of Hf8O16 with 14 Å of vacuum and a dipole correction. It was cut from the crystal's r²SCAN+rVV10 structure (indexed on a cell of 5.087, 5.183 and 5.249 Å at 90.0°, 99.3° and 90.0°), with a face of 7.262 × 7.377 Å at 114.9°. Energies are on a 1×2 k-mesh that is shifted off Γ. Levels are on a 2×2 one with Γ, which can miss a band's edge, and so are HSE06's energies, as differences from r²SCAN+rVV10's. One-shot HSE06 is HSE06's energy and levels on r²SCAN+rVV10's orbitals, without self-consistency. There is no vibrational energy, substrate or electrode. The learned potential PET-MAD, with an electrostatic term of ours, relaxed 272 arrangements of a face on 1 cut between the layers of cations, with the inside held, and then 10 whole films. With its steps, r²SCAN+rVV10 relaxed 1 structure. No larger cell was searched, and no other phase unless the film fell into it. Every atom was free, with no symmetry. The other functionals' values are single points on that structure and on its crystal's. By our own marks, a film keeps its phase if at most a twentieth of its middle layers' bonds break, as few are new, and as vectors they lie within 0.42 Å of the crystal's on average. A bond that moves by over 1.2 Å counts as broken.", "known_errors": ["r²SCAN+rVV10's bare surface energies, as means over Wulff shapes, against 17 measured on oxides, nearly all by calorimetry on powders: 28% off on average (our mark is 25%), and 7 are too large in size; the changes between them are 79% off (mark 50%), and 37 of 49 go the right way. This missed our marks. The measurements disagree too: monoclinic ZrO2 has 3.45 J/m² by its heat of solution (Radha et al., 2009), and 1.93 by that of adsorbing water (Drazin and Castro, 2015).", "r²SCAN+rVV10's shifts of the outer atoms, against 18 from diffraction on TiO2, Al2O3, MgO and ZnO: 64% off on average (our mark is 40%), and 12 are too large in size; 16 of 18 have the right sign. This missed our marks.", "The crystals' ionisation energies in HSE06, one-shot or self-consistent, against 9 from photoemission on oxides and GaN: 7% off on average (our mark is 10%), and 3 are too large in size; the changes between them are 71% off (mark 50%), and 24 of 27 go the right way. This missed our marks.", "A search with twice the effort, from another seed, found a lower form, by over 0.02 J/m², in 0 of 40 bare films that keep their phase. The largest gain was 0.00 J/m², or 0% of their mean surface energy.", "The records give the forms so found, but a film with no such start may have missed as much.", "In PBEsol, Quantum ESPRESSO's energies for each area differ from VASP's by 1.1% on average, in 82 of our bare films.", "On average over the 348 of our bare HfO2 films that had both, one-shot HSE06 differs from self-consistent HSE06 by 0.3% in the energy for each area, +0.05 eV (+0.6%) in the ionisation energy and +0.13 eV (+2.5%) in the gap.", "Another code, our DFT code, with its own PAW files, puts the polar, antipolar and tetragonal crystals' r²SCAN+rVV10 energies over the monoclinic's within 2.1 meV per cation of VASP's, and within 3.5%."], "thickness_at_the_crystal's_density_nm": 0.56, "r²SCAN+rVV10_phase": "Of the 28 bonds that its middle has as cut, it has broken 0, and it has made 0 new. As vectors they lie 0.25 Å from the crystal's. The coordination there is 5.5. So it keeps its phase.", "energies": {"about": "The film's energy over that of its crystal, for the area of its two faces, so it's their mean.", "surface_energy_J_per_m2": {"r²SCAN+rVV10": 1.682, "r²SCAN": 1.456, "PBEsol": 1.371, "LDA": 1.615, "one-shot HSE06": 1.324, "HSE06": 1.32, "spread_as_percent_of_the_main_value": 22}, "the_compound's_usual_phase": "monoclinic (P2₁/c)", "the_film's_energy_over_that_phase's_crystal_meV_per_cation": {"r²SCAN+rVV10": 1275.4, "r²SCAN": 1104.1, "PBEsol": 1039.5, "LDA": 1224.9, "one-shot HSE06": 1004.1, "HSE06": 1001.1}}, "r²SCAN+rVV10_stress": {"about": "The film's stress beyond its crystal's, as the mean of its two faces. It's positive where a face would shrink, and x is along the cell's first axis.", "surface_stress_N_per_m": {"xx": 4.75, "yy": 2.82, "xy": -1.26}}, "levels_eV": {"the_top's_vacuum_over_the_bottom's": {"r²SCAN+rVV10": 0.0, "r²SCAN": 0.0, "PBEsol": 0.0, "LDA": 0.0, "HSE06": 0.0}, "about_the_edges": "Against the vacuum beside each face. The film's own edges are its last filled and first empty levels, wherever in the film they lie. The crystal's edges are those of the bulk, placed by the mean potential at the middle layers' cations, so they leave out surface states and confinement.", "the_film's_own_edges": {"r²SCAN+rVV10": {"top": {"ionisation_energy": 7.18, "electron_affinity": 2.49}, "bottom": {"ionisation_energy": 7.18, "electron_affinity": 2.49}, "gap": 4.69}, "one-shot HSE06": {"top": {"ionisation_energy": 7.92, "electron_affinity": 2.1}, "bottom": {"ionisation_energy": 7.92, "electron_affinity": 2.1}, "gap": 5.82}, "HSE06": {"top": {"ionisation_energy": 7.88, "electron_affinity": 2.19}, "bottom": {"ionisation_energy": 7.88, "electron_affinity": 2.19}, "gap": 5.69}}, "the_crystal's_edges": {"r²SCAN+rVV10": {"top": {"ionisation_energy": 7.34, "electron_affinity": 2.79}, "bottom": {"ionisation_energy": 7.34, "electron_affinity": 2.79}, "gap": 4.56}, "one-shot HSE06": {"top": {"ionisation_energy": 8.08, "electron_affinity": 2.33}, "bottom": {"ionisation_energy": 8.08, "electron_affinity": 2.33}, "gap": 5.75}, "HSE06": {"top": {"ionisation_energy": 8.05, "electron_affinity": 2.4}, "bottom": {"ionisation_energy": 8.05, "electron_affinity": 2.4}, "gap": 5.65}}}, "r²SCAN+rVV10_structure": {"about": "Coordinations are Hoppe's effective ones, with their weighted bond lengths. An anion's charge is Bader's, with its hydrogens'. A face's anions are those down to 1.2 Å under its outer layer of cations.", "space_group_within_0.05_A": "P-1", "its_cut_leaves_two_like_faces": true, "the_crystal": {"coordination": 6.8, "bond_A": 2.125, "bader_charge_e": 2.65, "anions": ["4 O on 3 cations at 2.08 Å, -1.30 e", "4 O on 4 cations at 2.19 Å, -1.35 e"]}, "layers_of_cations_from_the_top": {"coordination": [5.5, 5.5], "bond_A": [2.098, 2.098], "bader_charge_e": [2.62, 2.62]}, "spacings_between_them_A": [2.776], "their_changes_from_the_crystal's_percent": [-1.2], "each_face's_anions_and_any_foreign_ones_inside": {"top": ["2 O on 2 cations at 1.99 Å, -1.27 e", "4 O on 3 cations at 2.13 Å, -1.32 e", "2 O on 4 cations at 2.19 Å, -1.33 e"], "bottom": ["2 O on 2 cations at 1.99 Å, -1.27 e", "4 O on 3 cations at 2.13 Å, -1.32 e", "2 O on 4 cations at 2.19 Å, -1.33 e"]}, "cell_A": [[7.262, 0.0, 0.0], [-3.105, 6.691, 0.0], [0.0, 0.0, 19.0]], "fractional_positions": {"O": "0.4274 0.2276 0.6305; 0.6172 0.9356 0.6162; 0.0681 0.3234 0.6157; 0.0439 0.8179 0.6043; 0.2701 0.6513 0.5471; 0.6694 0.5237 0.5427; 0.2058 0.1342 0.5197; 0.8342 0.2320 0.5156; 0.8154 0.8896 0.4844; 0.4439 0.9874 0.4803; 0.9801 0.5980 0.4573; 0.3794 0.4703 0.4529; 0.6057 0.3037 0.3957; 0.5814 0.7981 0.3843; 0.0324 0.1860 0.3838; 0.2222 0.8940 0.3695", "Hf": "0.3637 0.9680 0.5850; 0.8946 0.0227 0.5786; 0.3533 0.4019 0.5674; 0.9546 0.5155 0.5611; 0.6949 0.6061 0.4389; 0.2962 0.7197 0.4326; 0.7550 0.0989 0.4214; 0.2859 0.1536 0.4150"}}, "run_times": ["a crystal's r²SCAN+rVV10 relaxation in VASP, with steps from PET-MAD, 3 runs (12 to 24 atoms): 415 to 482 s each on 16 vCPUs (AMD EPYC).", "a search of the faces with the learned potential PET-MAD, 2 runs (24 atoms): 86 to 212 s each on 16 vCPUs (AMD EPYC, Intel Xeon).", "a film's r²SCAN+rVV10 relaxation in VASP, with steps from PET-MAD (24 atoms): 332 s on 16 vCPUs (AMD EPYC).", "a film's single points in VASP, in r²SCAN+rVV10, r²SCAN, PBEsol and the LDA, with Bader's charges by critic2 (24 atoms): 277 s on 16 vCPUs (Intel Xeon).", "a film's one-shot HSE06 single point in VASP, after one in r²SCAN+rVV10 (24 atoms): 258 s on 16 vCPUs (Intel Xeon).", "a film's HSE06 single point in VASP, after one in r²SCAN+rVV10 (24 atoms): 1,189 s on 16 vCPUs (Intel Xeon).", "a crystal's single points in VASP, in r²SCAN+rVV10, r²SCAN, PBEsol and the LDA, with Bader's charges by critic2 (12 atoms): 330 s on 8 vCPUs (AMD EPYC).", "a crystal's one-shot HSE06 single point in VASP, after one in r²SCAN+rVV10, 2 runs (12 atoms): 135 to 345 s each on 8 vCPUs (AMD EPYC).", "a crystal's HSE06 single point in VASP, after one in r²SCAN+rVV10, 2 runs (12 atoms): 583 to 718 s each on 32 vCPUs (AMD EPYC, Intel Xeon).", "a crystal's single points in VASP, in r²SCAN+rVV10, r²SCAN, PBEsol and the LDA, with Bader's charges by critic2 (12 atoms): 176 s on 16 vCPUs (AMD EPYC).", "a crystal's r²SCAN+rVV10 relaxation in VASP, with steps from PET-MAD, 6 runs (12 atoms): 264 to 519 s each on 8 vCPUs (AMD EPYC)."]}